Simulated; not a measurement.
{"formula": "ScMnSi2", "space_group": "Pbam", "property": "magnetic moments under pressure", "method": {"name": "r²SCAN, from cells of slightly less and more volume with the shape and atoms relaxed, at 0 K", "program": "dft", "known_error": "In our tests of r²SCAN on three strongly magnetic metals, the net moment's fall with pressure was within 12% of the measured one in two of them, but three times too small in YFe₂, and in 29 crystals whose d ln m/d ln V was 1 or more, another meta-GGA found no magnetic order in half, and typically differed by a factor of two in the rest."}, "notes": ["The remaining notes are on the crystal's structure and ground state.", "r²SCAN can give a metal moments that are too large, or that the real one lacks, and can choose the wrong order."], "values": {"log_moment_slope_with_log_volume": 2.3, "hydrostatic_bulk_modulus_GPa": 103}, "structure": {"cell": {"a": 9.161, "b": 9.865, "c": 7.885}, "sites": [["Sc", "4g", 0.1657, 0.1772, 0], ["Sc", "8i", 0.174, 0.4514, 0.2466], ["Mn", "4e", 0, 0, 0.2411], ["Mn", "8i", 0.0832, 0.7471, 0.2529], ["Si", "4g", 0.0397, 0.6186, 0], ["Si", "4g", 0.1278, 0.8892, 0], ["Si", "4h", 0.0402, 0.6165, 0.5], ["Si", "4h", 0.1023, 0.9035, 0.5], ["Si", "8i", 0.1624, 0.1785, 0.3493]], "relaxed_in": "r²SCAN", "starting_structure": "a calculated one from the Materials Project"}, "ground_state": {"method": "r²SCAN", "program": "dft", "energy_above_hull_meV_per_atom": 7, "magnetic_order": "antiferromagnetic"}, "notes_on_the_results": {"notes": ["With 2% less and more volume (steps of 0.02 in ln V), and the shape and atoms relaxed, in the same magnetic order, the pressure changes by +2.14 and −1.97 GPa, which is a bulk modulus of 103 GPa. Each 1% of volume changes a by 0.41%, b by 0.39% and c by 0.20%.", "The integral of the spin density's size, which is 0.73 μB per atom, changes by −4.78% when squeezed and by +4.43% when stretched, so d ln m/d ln V is 2.30."]}, "run_times": {"this_property": ["r²SCAN relaxation in a fixed cell, 6 runs (96 atoms, 72 k-points, spin-polarised): from 5.2 min (3 steps) to 13 min (5 steps) on 16 vCPUs (AMD EPYC), summing to 56 min."]}}